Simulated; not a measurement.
{"formula": "Mn3NiPt12", "space_group": "P4/mmm", "property": "plasma frequency and Fermi velocity", "method": {"name": "r²SCAN", "program": "The DFT code and BoltzTraP2 26.3.1", "known_error": "In our tests on 28 metals, its plasma frequencies missed the measured ones by 13% in the median and were mostly too high, most of all in the magnets Fe and FeSn, at 1.7 and 2.6 times the measured."}, "notes": ["These are the figures of the magnetic order that is given, and can change much with that order.", "The remaining notes are on the crystal's structure and ground state.", "r²SCAN can give a metal moments that are too large, or that the real one lacks, and can choose the wrong order."], "caution": "Some of these results are doubtful; see the notes after them.", "values": {"plasma_frequency_eV": null, "rms_fermi_velocity_1e5_m_per_s": null, "resistivity_times_mean_free_path_1e-16_ohm_m2": null, "spin_polarisation_of_current_percent": null}, "structure": {"cell": {"a": 3.894, "c": 15.602}, "sites": [["Mn", "1a", 0, 0, 0], ["Mn", "2g", 0, 0, 0.252], ["Ni", "1b", 0, 0, 0.5], ["Pt", "1c", 0.5, 0.5, 0], ["Pt", "1d", 0.5, 0.5, 0.5], ["Pt", "2h", 0.5, 0.5, 0.2518], ["Pt", "4i", 0, 0.5, 0.1259], ["Pt", "4i", 0, 0.5, 0.3773]], "relaxed_in": "r²SCAN", "starting_structure": "a calculated one from the Alexandria database"}, "ground_state": {"method": "r²SCAN", "program": "dft", "energy_above_hull_meV_per_atom": 8, "magnetic_order": "ferromagnetic"}, "notes_on_the_results": {"notes": ["The sums over the Fermi surface are at 300 K, without spin–orbit coupling. The plasma frequency is Drude's, unscreened. All electrons are taken to have one mean free path λ, which isn't calculated. Correlations that make electrons heavier are left out. The figures below failed a check, so they are only a guide, and aren't given as values.", "The plasma frequency is 5.56 eV in the ab plane and 5.14 along c, with a root mean square of 5.43. The root-mean-square velocity is 4.44 × 10⁵ m/s.", "The resistivity times λ is 8.09 × 10⁻¹⁶ Ω m² in the ab plane and 10.3 along c, with a harmonic mean of 8.72.", "The mean plasma frequency is 4.52 eV for the majority spin and 3.01 eV for the minority spin, which add in squares. In these sums the two spins have 0.43 and 0.41 states per eV and atom, with root-mean-square velocities of 5.16 and 3.52 × 10⁵ m/s. With one relaxation time, the current's spin polarisation is 39%, in favour of the majority spin.", "These figures fail our check of the slopes at some points, where the interpolated ones are about 7% too shallow."]}, "run_times": {"this_property": ["r²SCAN single point with band energies, 81 runs (16 atoms, 1,152 k-points, spin-polarised): from 61 s (bands at 160 k-points) to 5.0 min (bands at 242 k-points) on 16 vCPUs, summing to 2.6 h.", "BoltzTraP2, band interpolation and Boltzmann transport, 5 runs (16 atoms): from 8 s (26 bands, 44 irreducible k-points) to 31 s (27 bands, 1,467 irreducible k-points) on 4 vCPUs (AMD EPYC), summing to 88 s.", "BoltzTraP2, band interpolation and Boltzmann transport, 2 runs (16 atoms, 27 bands): 1.7 min (3,876 irreducible k-points) and 14 min (10,404 irreducible k-points) on 32 vCPUs (AMD EPYC).", "Together these used 49 vCPU-hours."]}}